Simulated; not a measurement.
{"formula": "HfZrRh2Cu2In2", "space_group": "P-4m2", "property": "relaxed structure and formation energy", "method": {"name": "r²SCAN", "program": "dft", "known_error": "On alloys and other crystals with few anions or none in our tests, it missed measured formation enthalpies by 0.05 eV per atom and volumes by 1.5% on average. Its competing phases and elements may have used any of our builds. Put on one zero, their energies agreed within 0.13 meV per atom in nine of ten, but about one magnetic run in fifty ended in another state."}, "notes": ["A learned potential took the relaxation's first steps, and DFT finished it. No distortion of lower symmetry was looked for, except any that an order of spins or orbitals brings, so the crystal may be unstable against one.", "The values with spin–orbit coupling rest on a further run, with no atom moved. All the others leave it out.", "The hull is built from a list of measured and predicted phases of these elements, in the same method. Most of those were relaxed by a learned potential and then loosely by DFT, which in a few left the potential's cell as it was.", "In our tests the cohesive energies of 22 transition metals missed by 0.4 eV per atom on average, and a compound carries its elements' errors in proportion.", "The states at the Fermi level are averaged over about 0.1 eV.", "A label such as In1 counts that element's sites, in the structure's order.", "Our list of phases has no other structure of this formula, so none was compared."], "structure": {"cell": {"a": 4.547, "c": 6.439}, "sites": [["Hf", "1a", 0, 0, 0], ["Zr", "1c", 0.5, 0.5, 0.5], ["Rh", "2g", 0, 0.5, 0.2469], ["Cu", "2g", 0, 0.5, 0.7545], ["In", "1b", 0.5, 0.5, 0], ["In", "1d", 0, 0, 0.5]], "relaxed_in": "r²SCAN", "before_relaxation": {"source": "a calculated one from the Open Quantum Materials Database", "space_group": "P-4m2", "cell": {"a": 4.577, "c": 6.494}, "sites": [["Hf", "1a", 0, 0, 0], ["Zr", "1c", 0.5, 0.5, 0.5], ["Rh", "2g", 0, 0.5, 0.2446], ["Cu", "2g", 0, 0.5, 0.7536], ["In", "1b", 0.5, 0.5, 0], ["In", "1d", 0, 0, 0.5]]}}, "values": {"formation_energy_eV_per_atom": -0.508, "energy_above_hull_meV_per_atom": 67, "cohesive_energy_eV_per_atom": 4.95, "band_gap_eV": 0.0, "states_at_fermi_level_per_eV_per_atom": 0.6, "unenhanced_sommerfeld_coefficient_mJ_per_K2_per_mol_of_atoms": 1.41, "density_g_per_cm3": 10.38, "volume_Å3_per_atom": 16.64, "magnetic_order": "none", "formation_energy_with_spin_orbit_eV_per_atom": -0.509, "band_gap_with_spin_orbit_eV": 0.0, "states_at_fermi_level_with_spin_orbit_per_eV_per_atom": 0.6, "dimensions_of_bonding": 3, "is_polar": false, "nearest_neighbours_Å": {"Cu–In": 2.77, "Hf–Cu": 2.77, "Hf–Rh": 2.77, "Rh–In": 2.77, "Zr–Rh": 2.8}, "neighbours": {"Hf": "4 Cu at 2.77 Å, 4 Rh at 2.77 Å and 6 In (4 at 3.21 and 2 at 3.22 Å)", "Zr": "4 Rh at 2.80 Å, 4 Cu at 2.80 Å and 6 In (4 at 3.21 and 2 at 3.22 Å)", "Rh": "2 Hf at 2.77 Å, 4 In (2 at 2.77 and 2 at 2.80 Å), 2 Zr at 2.80 Å and 6 Cu (1 at 3.17, 4 at 3.21 and 1 at 3.27 Å)", "Cu": "2 Hf at 2.77 Å, 4 In (2 at 2.77 and 2 at 2.80 Å), 2 Zr at 2.80 Å and 6 Rh (1 at 3.17, 4 at 3.21 and 1 at 3.27 Å)", "In1": "4 Cu at 2.77 Å, 4 Rh at 2.77 Å, 4 Hf at 3.21 Å and 2 Zr at 3.22 Å", "In2": "4 Rh at 2.80 Å, 4 Cu at 2.80 Å, 4 Zr at 3.21 Å and 2 Hf at 3.22 Å"}, "lowest_mixture_of_other_formulas": [{"formula": "Cu2ZrIn", "space_group": "Fm-3m", "share_of_atoms": 0.5, "formation_energy_eV_per_atom": -0.281, "structure_is_from": "the Materials Project"}, {"formula": "Rh2HfIn", "space_group": "I4/mmm", "share_of_atoms": 0.5, "formation_energy_eV_per_atom": -0.871, "structure_is_from": "OQMD"}], "energy_above_that_mixture_meV_per_atom": 67}, "notes_on_the_results": {"notes": ["The formation energy is relative to hcp Hf, ω-Zr (lower in r²SCAN than its usual form), fcc Rh, fcc Cu and tetragonal In.", "No lower state came from starting with parallel or opposed spins."]}, "run_times": {"relaxation_and_ground_state": ["The learned potential PET-MAD, first guess at the structure, which DFT may not use (8 atoms): 10 s on 4 vCPUs (AMD EPYC).", "r²SCAN single point, 9 runs: from 11 s (8 atoms, 256 k-points, light settings) to 43 s (16 atoms, 128 k-points, spin-polarised, light settings) on 4 vCPUs (AMD EPYC), summing to 3.6 min.", "r²SCAN single point (16 atoms, 128 k-points, spin-polarised, light settings): 18 s on 16 vCPUs (AMD EPYC).", "r²SCAN relaxation (8 atoms, 256 k-points, 4 steps): 18 s on 4 vCPUs (AMD EPYC).", "r²SCAN single point with band energies (8 atoms, 360 k-points, bands at 157 k-points): 28 s on 4 vCPUs (AMD EPYC).", "r²SCAN single point with density of states (8 atoms, 245 k-points, 1,960-point k-mesh for the density of states): 29 s on 4 vCPUs (AMD EPYC).", "r²SCAN+SOC single point with density of states (8 atoms, 245 k-points, 1,960-point k-mesh for the density of states): 35 s on 16 vCPUs (AMD EPYC).", "Together these used 34 vCPU-minutes."]}}